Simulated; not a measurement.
{"title": "A matched pair for the selective deposition of HfO₂: HfCl₄, with SiMe₃(NMe₂) as the inhibitor, on Cu(111) and on ZnO", "precursor": "HfCl₄ [hafnium tetrachloride]", "inhibitor": "SiMe₃(NMe₂) [(dimethylamino)trimethylsilane]", "series": ["Selective deposition: HfCl₄ [hafnium tetrachloride], after SiMe₃(NMe₂) [(dimethylamino)trimethylsilane], on two surfaces. The first is bare Cu(111), and the second is each member in turn"], "method": "Plane-wave PAW DFT, on periodic slabs. Learned potentials quenched any glass and proposed the poses and paths, and r²SCAN+rVV10 refined the lowest, so it gives the structures, bond lengths and charges. The other functionals' energies are single points on those structures, with hybrids only where the slab has a gap. A lower pose or path may exist, and only a few sorts of first reaction were searched. On a layer those were up to three sorts at what is left of the surface, and one attack on the inhibitor.", "known_errors": "Such calculations failed our test of whether they predict a measured selectivity. A kinetic rule, which we fixed beforehand, turned their energies into a call of growth on one surface, on the other, or with no selectivity. It was right for 22 of 50 published cases (44%), where always saying “no selectivity” is right for 25. Of the 25 selective cases it got 6 and had 3 backwards, and it called 9 of the other 25 selective. Where all the functionals agreed it was right for 19 of 38. On 24 further cases it got 11, as does that same guess. This tests the slabs, the energies and that rule together, and says nothing of any one energy's accuracy. The simpler comparisons of rates that are given here weren't tested themselves, and neither they nor the methods' agreement should be read as a forecast of whether or where a film grows. Each surface is one small, ideal patch, which is taken to stay as it is. A rate is that of the most reactive site that was found, however scarce, so a face with few such sites can seem as reactive as one with many. Steps, grain boundaries, dirt, later reactions, the precursor's decomposition in the gas and the growth of nuclei are left out, so a ratio of first steps' rates isn't a film's selectivity. This method's transition states missed our check against measurements: r²SCAN+rVV10 put 18 of 19, mostly of small molecules on silicon and metals, lower against the gas than experiments do, and was off by 0.38 eV on average (76% of their mean size, or 3.7 decades in a rate at 250 °C), and rev-vdW-DF2 by 0.30 eV (59%). A second check judged r²SCAN+rVV10's mean errors by pass marks that we fixed beforehand. Its measurements are mostly of small molecules, and its desorptions mostly of weakly bound ones, near 200 K. The 55 free-energy barriers to desorption from metals were 22% off, mostly too high, which passes, but is no better than guessing one value for all (rev-vdW-DF2 was 30% off, mostly too low, and misses). Without Au and Ag r²SCAN+rVV10's error is 32%, which would miss. The 31 on bare oxides and graphite were 18% off, which passes (rev-vdW-DF2 was 29% off, and misses). The 20 prefactors of desorption were 1.5 decades off, mostly too high, which only just passes, but is no better than guessing one value for all. The 16 free-energy barriers to a first reaction on metals were 26% off, mostly too low, which misses (rev-vdW-DF2 was 26% off, mostly too low, and misses). The 14 free-energy barriers to a layer's decomposition on metals were 51% off, mostly too high, which misses, and is no better than guessing one value for all (rev-vdW-DF2 was 50% off, and misses). The worst was four times too high, in a perfect layer that left its fragments no free site, and 3 more layers gave no value. The 10 chances that a precursor reacts at a collision were 4.2 decades off, too high in 8, which misses, and is no better than guessing one value for all (rev-vdW-DF2 was 4.0 decades off, too high in 8, and misses). About half of those references are our estimates from the dose that saturates a face, whereas the calculation is for its best site. The 12 chances that H₂ or CH₄ reacts at a collision with a metal were 1.6 decades off, too high in 12, which passes (rev-vdW-DF2 was 1.0 decades off, too high in 10, and passes). The 43 full layers' densities were 27% off, which misses. On metals the outcome was right for 42 of 43 molecules that react on heating, and 18 of 27 that leave whole, which misses. Another 5 of its slowest cases hadn't ended. No rate was checked for a precursor of Mo, Ru or Hf, on a native oxide, or for any precursor on a layer.", "definitions": "Energies are electronic ones, in eV, with no zero-point term. A binding energy, a top and a reaction energy count from the surface and the molecule apart, and are negative where they lie lower. A reaction's top is its highest saddle, or what stands in for one, and its products may lie higher still. Its barrier is that top above the whole molecule's bound state, as it's given. No barrier was searched between that state and the gas or a path's start, so the desorption barrier is taken as the binding's size. A reaction's values are those of the site where its path was followed, and its product may lie lower at another. A table of the fastest reaction's rates takes each method's own fastest at each temperature. But on a layer each reaction's way in from the gas was followed too, and gives the top where it's the harder step. A layer's loss counts from the intact layer, with any co-reactant apart. It's that of one of the better-held molecules, so a weaker one may go sooner, and the last ones later. A method that has no value for it is given r²SCAN+rVV10's in the fates. Those and the uptakes are a freshly dosed layer's, before any co-reactant. A star marks what is bound to the surface, and ·H a molecule or ligand that has taken up a hydrogen.", "rates": {"about": "Rates are by transition-state theory, from each named method's energies on r²SCAN+rVV10's structures, with a value for each temperature. The spread is the range of the methods' logarithms. rev-vdW-DF2 and optB88-vdW are close kin, so their agreement shows little. Gases are ideal, with their translation, rigid rotation, symmetry number and spin. Calculated vibrations are r²SCAN+rVV10's harmonic ones, of the whole molecule and of the surface's light atoms that it engages. A small imaginary one counts as real, and any under 50 cm⁻¹ is raised to that. Vibrations from the clean face are r²SCAN+rVV10's harmonic ones for the same sort of state without the inhibitor, so they leave out any entropy that crowding takes. Estimated vibrations come from a rule of ours, which turns a gas's rigid motions into soft vibrations and is fitted to calculated ones, so their prefactors are only typical ones. On 919 calculated states, most of them outside that fit, it misses the free energy's thermal part by 12% on average (about 13-fold in a rate at 280 °C), and by far more with bulky ligands, so it's shifted to match a like calculated state where there is one. Every site is taken to cover 0.2 nm², to match the calculated one, to ignore its neighbours and to trap each molecule that strikes it while it's empty. Desorption follows from that by detailed balance. “At once” marks a constant over kT/h, about 10¹³ s⁻¹, where this theory fails and no spread is given. A reaction's rate is how fast an unreacted site is converted for good, if that were its only reaction. A product can fall back until its by-product leaves, or until a further step uses it up, which is assumed to take a second. Only the time that a site spends unreacted is counted, unless a reaction's note says otherwise, so a rate can exceed that step's. A layer's group that leaves as a molecule counts as lost only once it's in the gas. An H atom that splits off an arriving molecule on a metal is assumed not to return. The rate includes the wait for a molecule, so it can't exceed the collisions, and methods that all reach that limit may still differ on the barrier. Tunnelling, other conformers and a weakly bound molecule's free gliding are left out, so the spread isn't the whole error. These are single steps on an ideal face, and not rates of growth.", "celsius": [150, 250, 350], "pressures_Pa": {"precursor": 10, "inhibitor": 100}}, "surfaces": {"Cu(111)": {"is": "bare Cu(111)", "work_function_eV": {"r²SCAN+rVV10": 4.93}}, "ZnO": {"is": "hydroxylated wurtzite ZnO(0001), with 5.6 bridging OH per nm²", "note": "The slab is undoped, so the field of the crystal's spontaneous polarisation isn't screened by carriers.", "slab's_band_edges_from_the_vacuum_eV": {"r²SCAN+rVV10": {"highest_filled": -4.23, "lowest_empty": -2.67}, "HSE06-D3(BJ)": {"highest_filled": -4.99, "lowest_empty": -2.13}}}}, "precursor_on_the_clean_surfaces": {"Cu(111)": {"cell": "0.88 nm², 64 atoms before the gas, 4×4 k-points and 510 eV", "whole_molecule": {"held_by": "4 bonds between its Hf and the face's Cu and 3 bonds between its Cl and the face's Cu", "shortest_distances_Å": {"its Hf to the face's Cu": 2.51, "its Cl to the face's Cu": 2.43}, "its_most_stretched_bond": "Hf–Cl, by 8%", "bader_charge_of_the_bound_molecule_e": -0.3, "binding_energy_eV": {"r²SCAN+rVV10": -1.24, "rev-vdW-DF2": -0.72, "optB88-vdW": -0.78, "spread": "0.52 eV (42%)"}, "vibrations": "calculated", "desorption": {"log10_prefactor_per_second_at_250_C": 16.5, "log10_rate_constant_per_second": {"r²SCAN+rVV10": [3.0, 5.6, 7.4], "rev-vdW-DF2": [9.2, 10.6, 11.6], "optB88-vdW": [8.5, 10.1, 11.1], "spread": [6.2, 5.0, 4.2]}}}, "fastest_reaction_by_r²SCAN+rVV10_at_250_C": {"equation": "HfCl₄ → HfCl₃* + Cl*", "doubts": ["Some of these results are doubtful; see the notes after them."], "sort": "scission of its Hf–Cl bond", "lengths_at_its_top_Å": {"Hf–Cl, parting": 2.95}, "bader_charge_of_the_gas's_atoms_at_its_end_e": -0.21, "reaction_energy_eV": {"r²SCAN+rVV10": -1.19, "rev-vdW-DF2": -0.71, "optB88-vdW": -0.77, "spread": "0.48 eV (40%)"}, "vibrations": "calculated", "log10_prefactor_per_second_at_250_C": 12.8, "notes_on_the_results": {"doubts": ["By r²SCAN+rVV10 at 250 °C its product mostly falls back, so its rate rests on the assumed further step, and would be higher if that is quicker, as when its parts move apart on the metal or one of them desorbs."]}}}, "ZnO": {"cell": "1.08 nm², 114 atoms before the gas, 1×1 k-points and 540 eV", "doubts": ["Some of these results are doubtful; see the notes after them."], "whole_molecule": {"held_by": "1 bond between its Hf and the face's O and 3 bonds between its Cl and the face's Zn", "shortest_distances_Å": {"its Hf to the face's O": 1.84, "its Cl to the face's Zn": 2.41}, "its_most_stretched_bond": "Hf–Cl, by 11%", "bader_charge_of_the_bound_molecule_e": -0.25, "binding_energy_eV": {"r²SCAN+rVV10": -3.83, "rev-vdW-DF2": -3.35, "optB88-vdW": -3.55, "HSE06-D3(BJ)": -4.12, "ωB97M-V": -3.83, "spread": "0.77 eV (20%)"}, "vibrations": "calculated", "desorption": {"log10_prefactor_per_second_at_250_C": 17.9, "log10_rate_constant_per_second": {"r²SCAN+rVV10": [-26.0, -17.6, -11.9], "rev-vdW-DF2": [-20.3, -13.0, -8.0], "optB88-vdW": [-22.7, -14.9, -9.7], "HSE06-D3(BJ)": [-29.5, -20.4, -14.3], "ωB97M-V": [-26.1, -17.7, -12.0], "spread": [9.2, 7.4, 6.3]}}}, "fastest_reaction_by_r²SCAN+rVV10_at_250_C": {"equation": "HfCl₄ → HfCl₃* + Cl*", "doubts": ["Some of these results are doubtful; see the notes after them."], "sort": "scission of its Hf–Cl bond", "lengths_at_its_top_Å": {"Hf–Cl, parting": 2.55, "Hf–O, forming": 2.2, "Cl–Zn, forming": 2.69}, "bader_charge_of_the_gas's_atoms_at_its_end_e": -0.21, "reaction_energy_eV": {"r²SCAN+rVV10": -4.38, "rev-vdW-DF2": -3.94, "optB88-vdW": -4.12, "HSE06-D3(BJ)": -4.72, "ωB97M-V": -4.43, "spread": "0.78 eV (18%)"}, "vibrations": "calculated", "log10_prefactor_per_second_at_250_C": 12.8, "notes_on_the_results": {"doubts": ["Its reaction energy is that of a lower form of the product, to which no way was calculated."]}}, "other_reactions": [{"equation": "O–H* + HfCl₄ → O–HfCl₃* + HCl", "doubts": ["Some of these results are doubtful; see the notes after them."], "r²SCAN+rVV10": {"reaction_energy_with_the_by_product_in_the_gas_eV": -2.18}, "notes_on_the_results": {"doubts": ["Its path passes through a minimum at -4.38 eV in r²SCAN+rVV10, and its rate includes the wait there, with another state's vibrations standing in for that minimum's."]}}], "notes_on_the_results": {"doubts": ["The face has rearranged under the bound molecule, in that 7 of its Zn–O and 1 of its O–H bonds parted. The binding includes that, and no barrier to it was searched for."]}}}, "inhibitor_on_the_clean_surfaces": {"Cu(111)": {"cell": "0.88 nm², 64 atoms before the gas, 4×4 k-points and 510 eV", "whole_molecule": {"held_by": "no bond or hydrogen bond, going by distances", "shortest_distances_Å": {"its N to the face's Cu": 2.36}, "its_most_stretched_bond": "Si–N, by 4%", "bader_charge_of_the_bound_molecule_e": 0.0, "binding_energy_eV": {"r²SCAN+rVV10": -0.93, "rev-vdW-DF2": -0.66, "optB88-vdW": -0.81, "spread": "0.27 eV (29%)"}, "vibrations": "calculated", "desorption": {"log10_prefactor_per_second_at_250_C": 18.0, "log10_rate_constant_per_second": {"r²SCAN+rVV10": [7.8, 9.7, 11.0], "rev-vdW-DF2": [11.0, 12.4, "at once"], "optB88-vdW": [9.2, 10.9, 12.0], "spread": [3.2, 2.7, null]}}}, "fastest_reaction_by_r²SCAN+rVV10_at_250_C": {"equation": "SiMe₃(NMe₂) → C₅H₁₄NSi* + H*, by C–H scission", "doubts": ["Some of these results are doubtful; see the notes after them."], "sort": "scission of one of its C–H bonds", "lengths_at_its_top_Å": {"C–H, parting": 2.1}, "bader_charge_of_the_gas's_atoms_at_its_end_e": -0.26, "reaction_energy_eV": {"r²SCAN+rVV10": -0.37, "rev-vdW-DF2": -0.09, "optB88-vdW": -0.17, "spread": "0.28 eV (76%)"}, "vibrations": "calculated", "log10_prefactor_per_second_at_250_C": 13.2, "notes_on_the_results": {"doubts": ["By r²SCAN+rVV10 at 250 °C its H could return within a second, so its rate holds only if that H is carried off."]}}, "other_reactions": [{"equation": "SiMe₃(NMe₂) → SiMe₃* + NMe₂*", "r²SCAN+rVV10": {"reaction_energy_eV": -0.45}}]}, "ZnO": {"cell": "1.08 nm², 114 atoms before the gas, 1×1 k-points and 540 eV", "doubts": ["Some of these results are doubtful; see the notes after them."], "whole_molecule": {"held_by": "1 bond between its N and the face's Zn", "shortest_distances_Å": {"its N to the face's Zn": 2.3}, "its_most_stretched_bond": "Si–N, by 4%", "bader_charge_of_the_bound_molecule_e": 0.02, "binding_energy_eV": {"r²SCAN+rVV10": -1.01, "rev-vdW-DF2": -0.62, "optB88-vdW": -0.89, "HSE06-D3(BJ)": -0.93, "ωB97M-V": -0.98, "spread": "0.39 eV (39%)"}, "vibrations": "calculated", "desorption": {"log10_prefactor_per_second_at_250_C": 19.0, "log10_rate_constant_per_second": {"r²SCAN+rVV10": [8.4, 10.4, 11.8], "rev-vdW-DF2": ["at once", "at once", "at once"], "optB88-vdW": [9.7, 11.5, 12.7], "HSE06-D3(BJ)": [9.2, 11.1, 12.4], "ωB97M-V": [8.7, 10.7, 12.0]}}}, "fastest_reaction_by_r²SCAN+rVV10_at_250_C": {"equation": "SiMe₃(NMe₂) → SiMe₃* + NMe₂*", "doubts": ["Some of these results are doubtful; see the notes after them."], "sort": "scission of its Si–NMe₂ bond", "lengths_at_its_top_Å": {"O–Si, forming": 3.44}, "bader_charge_of_the_gas's_atoms_at_its_end_e": 0.23, "reaction_energy_eV": {"r²SCAN+rVV10": -1.89, "rev-vdW-DF2": -1.59, "optB88-vdW": -1.82, "HSE06-D3(BJ)": -2.0, "spread": "0.41 eV (22%)"}, "vibrations": "calculated and estimated", "log10_prefactor_per_second_at_250_C": 11.6, "notes_on_the_results": {"doubts": ["Its top has no imaginary vibration among the atoms that were moved, so it's very flat, or needs more of the face to move.", "Its top is that of an earlier step, on the one way that DFT traced back from its path's start, and another way might be lower.", "Its reaction energy is that of a lower form of the product, to which no way was calculated."]}}, "other_reactions": [{"equation": "O–H* + SiMe₃(NMe₂) → O–SiMe₃* + HNMe₂", "r²SCAN+rVV10": {"reaction_energy_with_the_by_product_in_the_gas_eV": -0.9, "the_same_with_the_product_settled_to_a_lower_form_which_the_rates_do_not_use_eV": -1.03}, "notes_on_the_results": {"doubts": ["A path with a saddle 0.42 eV lower was passed over, for its poorer product or its other stages."]}}], "notes_on_the_results": {"doubts": ["The face has rearranged under the bound molecule, in that 4 of its Zn–O bonds parted. The binding includes that, and no barrier to it was searched for."]}}}, "inhibitor_layers": {"Cu(111)": {"form": "a layer of SiC₅H₁₄N from SiMe₃(NMe₂), held by C–Cu bonds (SiMe₃(NMe₂) → SiC₅H₁₄N* + ½ H₂)", "height_Å": 6.2, "bonds_to_the_face": {"C–Cu": {"for_each_molecule": 1.5, "mean_Å": 2.17}, "N–Cu": {"for_each_molecule": 0.2, "mean_Å": 2.19}}, "share_of_the_face_hidden_from_above": 0.98, "widest_opening_from_above_Å": 0.5, "widest_opening_with_one_missing_Å": 5.2, "energy_of_adding_the_first_eV": {"r²SCAN+rVV10": -0.1, "rev-vdW-DF2": 0.21, "optB88-vdW": 0.15, "spread": "0.31 eV (310%)"}, "notes_on_the_results": {"doubts": ["By r²SCAN+rVV10 this form wouldn't be taken up in 100 s at 100 Pa and then stay for a second, between 100 and 300 °C, so the layer may not form.", "At 200 °C, with the inhibitor at 100 Pa and what it gives off at 0.1 Pa, this layer's free energy is about 2.2 eV a cell above that of the clean face, by r²SCAN+rVV10 and a lone molecule's thermal terms. So it would fill only with more of the inhibitor, or less of that gas."]}}, "ZnO": {"form": "a layer of SiC₃H₉ from SiMe₃(NMe₂), held by Si–O bonds, in place of some of the face's H (SiMe₃(NMe₂) + H* → SiC₃H₉* + C₂H₇N)", "molecules_in_the_cell": 4, "molecules_per_nm2": 2.8, "height_Å": 3.6, "bonds_to_the_face": {"Si–O": {"for_each_molecule": 1.0, "mean_Å": 1.63}}, "share_of_the_face_hidden_from_above": 0.9, "widest_opening_from_above_Å": 0.9, "widest_opening_with_one_missing_Å": 5.7, "face's_protons_left_in_the_cell": {"O–H": 4}, "energy_of_adding_the_first_eV": {"r²SCAN+rVV10": -1.04, "rev-vdW-DF2": -0.88, "optB88-vdW": -1.02, "HSE06-D3(BJ)": -1.12, "ωB97M-V": -1.05, "spread": "0.24 eV (23%)"}, "loss_by_heat": {"equation": "C₃H₉OSi* + H* → C₃H₁₀OSi", "doubts": ["Some of these results are doubtful; see the notes after them."], "note": "In r²SCAN+rVV10 its top is crossed far faster than this, and the rate is set by the escape of what leaves.", "reaction_energy_with_the_by_product_adsorbed_eV": {"r²SCAN+rVV10": 1.19, "rev-vdW-DF2": 0.95, "optB88-vdW": 1.01, "HSE06-D3(BJ)": 1.17, "spread": "0.24 eV (20%)"}, "reaction_energy_with_the_by_product_in_the_gas_eV": {"r²SCAN+rVV10": 2.76, "rev-vdW-DF2": 2.33, "optB88-vdW": 2.65, "HSE06-D3(BJ)": 2.84, "spread": "0.51 eV (18%)"}, "vibrations": "calculated", "log10_rate_per_molecule_per_second": {"r²SCAN+rVV10": [-13.7, -7.6, -3.5], "rev-vdW-DF2": [-8.5, -3.4, 0.0], "optB88-vdW": [-12.4, -6.5, -2.6], "HSE06-D3(BJ)": [-14.6, -8.4, -4.1], "spread": [6.1, 5.0, 4.1]}, "notes_on_the_results": {"doubts": ["Its saddle is very loose, or another motion's."]}}, "notes_on_the_results": {"doubts": ["The direct exchange is slow. This form is taken to come instead from the faster scission of the Si–N bond, whose amide then takes a proton of the face's and leaves as the amine, by steps whose barriers weren't calculated."]}}}, "precursor_on_a_full_layer": {"Cu(111)": "It wasn't calculated, since this layer isn't shown to stay at any of these temperatures, by any of the methods.", "ZnO": {"doubts": ["Some of these results are doubtful; see the notes after them."], "whole_molecule": {"held_by": "no bond or hydrogen bond, going by distances", "shortest_distances_Å": {"its Hf to an inhibitor's H": 3.02}, "height_of_its_Hf_above_the_undisturbed_layer's_highest_heavy_atom_Å": 3.5, "bader_charge_of_the_bound_molecule_e": 0.0, "binding_energy_eV": {"r²SCAN+rVV10": -0.33, "rev-vdW-DF2": -0.29, "optB88-vdW": -0.45, "HSE06-D3(BJ)": -0.43, "ωB97M-V": -0.38, "spread": "0.16 eV (48%)"}, "vibrations": "estimated", "desorption": {"log10_rate_constant_per_second": {"r²SCAN+rVV10": ["at once", "at once", "at once"], "rev-vdW-DF2": ["at once", "at once", "at once"], "optB88-vdW": [12.5, "at once", "at once"], "HSE06-D3(BJ)": [12.7, "at once", "at once"], "ωB97M-V": ["at once", "at once", "at once"]}}}, "other_reactions": [{"equation": "HfCl₄ → HfCl₃* + Cl*", "doubts": ["Some of these results are doubtful; see the notes after them."], "r²SCAN+rVV10": {"reaction_energy_eV": -0.66}, "notes_on_the_results": {"doubts": ["Its product is a neutral HfHOCl₃ with no bond to the face or the layer, which could desorb. That wasn't calculated, so its rate isn't that of anything's staying, and leaves out any escape before that product falls back.", "The search drew one of the face's own O atoms 2.6 Å up in the products, and the energies include that. No barrier to that was calculated.", "Other bonds changed too, or an inhibitor was pushed up, and the energies include that."]}}], "notes_on_the_results": {"doubts": ["The whole precursor also has a lower state between the inhibitors. In r²SCAN+rVV10 it lies at -1.18 eV from the gas, and a held structure on that way in at +0.09. The rates don't wait in it, and so may be too high where it's cool."]}}}, "precursor_on_a_layer_with_one_molecule_missing": {"Cu(111)": "It wasn't calculated, since this layer isn't shown to stay at any of these temperatures, by any of the methods.", "ZnO": {"doubts": ["Some of these results are doubtful; see the notes after them."], "whole_molecule": {"held_by": "bonding of its Hf to the face's O and bonding of its Cl to the face's Zn", "shortest_distances_Å": {"its Cl to the face's Zn": 2.29, "its Hf to the face's O": 2.03}, "height_of_its_Hf_above_the_undisturbed_layer's_highest_heavy_atom_Å": -0.6, "bader_charge_of_the_bound_molecule_e": -0.14, "binding_energy_eV": {"r²SCAN+rVV10": -3.58, "rev-vdW-DF2": -3.16, "optB88-vdW": -3.44, "HSE06-D3(BJ)": -3.9, "ωB97M-V": -3.76, "spread": "0.74 eV (21%)"}, "vibrations": "estimated", "desorption": {"log10_prefactor_per_second_at_250_C": 17.9, "log10_rate_constant_per_second": {"r²SCAN+rVV10": [-24.2, -16.2, -10.7], "rev-vdW-DF2": [-19.2, -12.1, -7.3], "optB88-vdW": [-22.6, -14.8, -9.6], "HSE06-D3(BJ)": [-28.1, -19.3, -13.3], "ωB97M-V": [-26.3, -17.9, -12.1], "spread": [8.9, 7.2, 6.0]}}}, "other_reactions": [{"equation": "HfCl₄ → HfCl₃* + Cl*", "doubts": ["Some of these results are doubtful; see the notes after them."], "r²SCAN+rVV10": {"reaction_energy_eV": -3.19}, "notes_on_the_results": {"doubts": ["At 250 °C its product mostly falls back.", "Other bonds changed too, or an inhibitor was pushed up, and the energies include that."]}}, {"equation": "O–[C₃H₉Si]* + HfCl₄ → O–HfCl₃* + [C₃H₉Si]Cl, where the inhibitor's group is in square brackets", "doubts": ["Some of these results are doubtful; see the notes after them."], "r²SCAN+rVV10": {"reaction_energy_with_the_by_product_in_the_gas_eV": -1.55}, "notes_on_the_results": {"doubts": ["Its saddle wasn't followed down to the reactants and the products.", "Other bonds changed too, or an inhibitor was pushed up, and the energies include that."]}}], "notes_on_the_results": {"doubts": ["Other bonds changed too, or an inhibitor was pushed up, and the energies include that."]}}}, "comparison": {"about": "These are calculated steps on ideal slabs, and no forecast of whether or where a film grows, even where the methods agree. A rule that we built on such steps called 22 of 50 published cases of selective deposition rightly (44%), where always saying “no selectivity” gets 25. What follows comes from the same states as the rates above. The precursor's uptake is how often an empty site gains it for at least a second. Where the bound molecule stays that long, every collision is assumed to count, less any that a calculated saddle before that state turns back. Otherwise it's the collisions times the chance of its likeliest reaction that leaves its central atom there. It has a range where a product can fall back or carry that atom off, or where the whole molecule, if it ignored its neighbours, would fill most sites but leaves within a second, as the further step that uses that state up takes a second or no time. Where r²SCAN+rVV10 has a by-product leave within that second, its calculated exit is the further step, and gives no range. By our own criterion the inhibitor stays where a lone molecule takes the layer's form within 100 s at 100 Pa, and then can't return to the gas within a second. A form that loses an H to a metal, or an acidic one to a bare metallic nitride's N or a metal's adsorbed O (whose hop to the metal is assumed), stays instead unless it's over 0.2 eV uphill in free energy, with that H adsorbed or gone as H₂ at 0.1 Pa, and always where we lack the H's energy. The layer is then taken to be complete, unless heat removes one of its molecules, or takes one over the top of a scission on a metal (other than a β hydrogen's), within a second, which may only thin it, and the precursor then has no rate. Nor has it where a form that wouldn't last crosses such a top, or loses one of two fragments other than H, sooner than it returns to the gas. Otherwise, where no form stays the surface is taken to be clean, though a few molecules may still break there, and where only another form does, whose layer wasn't calculated, the precursor has no rate. A layer is full by our own cut-off on what a further molecule gains, and a missing molecule's site is as it was before the inhibitor came. Further bonds, cross-links and reactions of a molecule's leftover ligands are left out, and only a few sorts of loss were searched. A form that has given off a by-product is assumed not to return, though on a hydroxylated oxide it might, by taking a neighbouring OH's proton.", "the_inhibitor's_fate": {"Cu(111)": {"r²SCAN+rVV10": ["doesn't stay", "doesn't stay", "doesn't stay"], "rev-vdW-DF2": ["doesn't stay", "doesn't stay", "doesn't stay"], "optB88-vdW": ["doesn't stay", "doesn't stay", "doesn't stay"]}, "ZnO": {"r²SCAN+rVV10": ["stays", "stays", "stays"], "rev-vdW-DF2": ["reacts too slowly to stay", "reacts too slowly to stay", "reacts too slowly to stay"], "optB88-vdW": ["stays", "stays", "stays"], "HSE06-D3(BJ)": ["stays", "stays", "stays"]}}, "log10_of_the_precursor's_uptake_on_Cu(111)_over_that_on_ZnO": {"without the inhibitor": {"r²SCAN+rVV10": ["-3.0 to 0.0", "-5.5 to 0.0", "-7.2 to 0.0"], "rev-vdW-DF2": ["-8.8 to 0.0", "-10.2 to 0.0", "-11.1 to -0.1"], "optB88-vdW": ["-8.1 to 0.0", "-9.6 to 0.0", "-10.6 to 0.0"], "spread": [5.8, 4.7, 3.9]}}, "at_250_C": {"the inhibitor": "By r²SCAN+rVV10, on Cu(111) the inhibitor doesn't stay, and on ZnO it stays. On ZnO the layer is taken to form by a scission of Si–N and then the amine's leaving, whose barriers weren't all calculated. On ZnO no rate is given for the layer's loss by H₂O. By rev-vdW-DF2, on ZnO it reacts too slowly to stay.", "without the inhibitor": "By r²SCAN+rVV10, on Cu(111) the precursor is taken up by reacting (HfCl₄ → HfCl₃* + Cl*), at about 10^-1 s⁻¹, or at about 10^4 s⁻¹ if that product, which can fall back, is used up at once. On ZnO the precursor binds by 3.8 eV and stays, and is assumed to be taken up at every collision, which is an upper limit, as any barrier on its way in is left out. On ZnO the face has to rearrange to reach its bound state. Its calculated uptake is left undecided between the two by all 3 methods."}}}